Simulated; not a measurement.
{"material": "amorphous In₃₅Zn₂₆W₂₀Sn₁₉ oxide", "nominal_atomic_percent": {"In": 12.66, "O": 63.83, "Sn": 6.87, "W": 7.23, "Zn": 9.4}, "how_its_cells_were_made": "The learned potential PET-MAD-S 1.6 cooled 6 melts of about 100 atoms (starting temperature 2800 to 4100 K) at 62 to 89 K/ps, with its pressure corrected to DFT's, to 45% of their starting temperature, and then to 300 K in a few ps. VASP, in r²SCAN+rVV10 without spin, then relaxed each glass's atoms and volume at 0 K. Springs kept the hot anions from pairing. So fast a quench leaves more disorder than a real glass has, and the composition may really crystallise or unmix.", "cell": "Number 2 of 6. One cell's values scatter about the glass's.", "atoms_in_the_cell": {"In": 12, "O": 62, "Sn": 7, "W": 7, "Zn": 9}, "structure": {"method": "A learned potential's quench, last relaxed in r²SCAN+rVV10 by our DFT code.", "cubic_cell_side_angstrom": 10.81, "positions_angstrom": {"In": [[7.65, 7.04, 6.04], [2.7, 3.37, 8.04], [0.03, 8.63, 7.4], [10.6, 5.73, 8.38], [2.31, 1.35, 5.65], [4.36, 7.51, 0.26], [6.05, 9.69, 4.4], [10.07, 0.0, 4.68], [8.22, 7.38, 9.91], [4.03, 3.04, 3.03], [10.56, 1.64, 8.01], [6.78, 4.75, 0.72]], "O": [[8.75, 2.47, 8.23], [10.14, 7.94, 9.31], [0.56, 5.79, 10.61], [6.11, 5.86, 2.52], [5.87, 7.45, 4.68], [1.77, 1.5, 7.81], [1.98, 9.33, 2.56], [6.42, 3.14, 6.74], [6.42, 5.7, 7.12], [1.19, 0.4, 0.49], [1.28, 10.51, 5.19], [10.09, 9.36, 0.87], [8.41, 6.19, 0.97], [0.41, 3.79, 1.21], [1.61, 9.69, 8.3], [2.6, 8.79, 10.67], [1.12, 7.98, 5.61], [2.75, 4.64, 2.1], [6.76, 0.48, 8.5], [8.89, 4.4, 6.24], [8.49, 1.4, 4.34], [3.94, 2.43, 6.21], [5.07, 3.58, 1.18], [6.24, 0.96, 0.24], [10.6, 0.99, 2.65], [9.62, 1.09, 10.25], [0.72, 5.34, 5.39], [4.89, 9.55, 1.01], [6.14, 0.41, 2.84], [4.04, 10.63, 7.36], [6.38, 0.28, 5.94], [4.54, 2.45, 8.79], [7.49, 9.24, 10.68], [10.12, 3.76, 3.84], [10.81, 2.04, 5.77], [3.06, 5.96, 10.58], [2.57, 3.26, 10.29], [8.65, 5.51, 8.94], [6.98, 8.86, 2.51], [7.29, 8.23, 8.0], [4.41, 4.78, 4.34], [7.92, 3.11, 1.87], [8.29, 0.4, 1.69], [9.7, 7.06, 6.58], [1.42, 6.97, 8.07], [7.84, 9.09, 5.44], [4.28, 8.27, 8.77], [6.86, 3.53, 9.83], [4.04, 10.13, 4.49], [2.24, 2.49, 3.9], [6.08, 6.6, 10.29], [3.63, 0.25, 10.03], [3.93, 7.3, 2.3], [0.49, 3.9, 7.57], [8.53, 6.41, 4.22], [0.23, 6.6, 2.71], [3.65, 1.39, 1.58], [10.1, 8.93, 3.82], [3.32, 7.15, 4.8], [6.03, 2.74, 3.83], [9.69, 10.49, 7.06], [3.52, 5.08, 7.27]], "Sn": [[7.59, 4.1, 8.0], [5.43, 1.48, 7.22], [2.94, 10.38, 1.16], [10.4, 7.03, 4.59], [4.6, 2.14, 10.72], [7.65, 10.07, 7.19], [2.46, 9.0, 4.49]], "W": [[3.31, 9.81, 8.75], [6.7, 10.15, 1.16], [10.43, 3.87, 5.57], [4.75, 6.44, 3.66], [2.0, 4.66, 0.5], [7.36, 1.87, 3.04], [10.25, 0.31, 0.96]], "Zn": [[4.98, 4.36, 6.21], [5.64, 6.93, 8.36], [7.74, 1.7, 9.78], [7.76, 7.07, 2.63], [2.33, 6.34, 6.41], [10.1, 5.39, 1.46], [0.71, 2.75, 2.81], [0.28, 8.42, 2.18], [1.21, 7.59, 9.99]]}}, "density": {"method": "The volume that VASP's r²SCAN+rVV10 gave after the learned potential's quench.", "known_error": "It was 4% from the measured density (root mean square) in 45 oxide glasses and dense films.", "g_per_cm3": 6.67}, "thermal_conductivity": {"method": "Calculated by the harmonic theory of Allen and Feldman, in r²SCAN+rVV10 without spin, by our plane-wave PAW DFT code. That relaxed the cell's atoms again at its volume, to 0.003 eV/Å, and found its force constants by perturbation theory, at 500 eV and Γ. They were interpolated to 4×4×4 wavevectors, with the long-ranged forces of the Born charges. A mode's diffusivity sums its couplings to the others by the heat flux, and we gave that sum's delta function a Gaussian's standard deviation of 1 meV, which is four spacings of the lower half of the modes. The modes have Bose–Einstein statistics, and the structure is frozen at every temperature. Anharmonicity, the long free paths of sound waves, any electrons' heat and a film's interfaces are left out.", "known_error": "It usually reads low, and it failed its check on films. For about 55 bulk oxide glasses at room temperature, it gave a median 0.8 of the measured value, and 0.65 to 1.1 for eight in ten. About a quarter of those were measured as diffusivities, which we multiplied by our own heat capacities. For 19 oxide and nitride films the median was 0.8 too, but that range was 0.5 to 1.6, and it predicted the changes between one laboratory's films no better than assuming none. In–Zn and In–Ga–Zn oxides read 0.45 to 0.75, and no oxide of Hf or Zr could be checked. Other temperatures are nearly unchecked, and the cold values can be much lower still, as Si₃N₄'s was at 100 K.", "at_300_k_w_per_m_k": 0.661, "along_x_y_and_z_at_300_k_w_per_m_k": [0.683, 0.678, 0.623], "by_temperature_w_per_m_k": {"100 K": 0.384, "150 K": 0.496, "200 K": 0.571, "250 K": 0.624, "300 K": 0.661, "400 K": 0.708, "500 K": 0.735, "600 K": 0.751}}, "dielectric_response": {"method": "Perturbation theory in r²SCAN+rVV10 by our DFT code, on a shifted 2×2×2 mesh, with the ions' part from the harmonic modes at Γ. One soft mode can dominate that part in a cell.", "known_error": "These weren't themselves checked against measurements. In 356 oxide cells both constants were a median 2% above those of a method in VASP, whose static constant erred by about 25% against measured oxides. That one was 1.6 to 1.8 times too high for five of nine films with much La or Zr, and only 0.4 to 0.6 of the four highest measured constants, those of Nb₂O₅, SrTa₂O₆, LaLuO₃ and a bismuth borate.", "electronic_dielectric_constant": 4.23, "static_dielectric_constant": 15.6, "mean_born_charges_e": {"In": 3.47, "O": -2.08, "Sn": 4.14, "W": 5.43, "Zn": 2.25}}, "run_times": ["r²SCAN+rVV10 relaxation, perturbation theory with a field and Allen–Feldman sums in our DFT code (97 atoms): 604 s on 16 vCPUs (AMD EPYC)."]}